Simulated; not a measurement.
{"title": "On β-ZrF₄(-111), one Zr atom takes 2 H in exchange for the surface's halide", "sort": "ligand exchange", "process": "A model of a step in thermal atomic layer etching. Materials and reagents are varied systematically, so this pair needn't be a known or workable etch.", "surface": "β-ZrF₄(-111). The reacting atom is one of the top Zr atoms, chosen for its low coordination. It starts with 6 F as neighbours, of which 1 F is terminal.", "notation": "Each energy is that of its equation's right side less the left, so it's negative where energy is released. What isn't in square brackets is a gas.", "series": [{"series": "On fluorides and fluorinated surfaces, a metal atom takes 2 H in exchange for the surface's halide", "what_changes": "the surface", "here": "β-ZrF₄(-111)"}, {"series": "On surfaces of ZrF₄, a metal atom takes 2 H in exchange for the surface's halide", "what_changes": "the face or the site", "here": "β-ZrF₄(-111)"}, {"series": "On β-ZrF₄(-111), one Zr atom takes 2 of an anionic ligand in exchange for the surface's halide", "what_changes": "the ligand", "here": "H"}, {"series": "On β-ZrF₄(-111), one Zr atom takes one H after another", "what_changes": "their number", "here": 2}], "method": {"slab": "The slab was cut from the crystal, at r²SCAN+rVV10's lattice, as a stoichiometric and nonpolar one whose ending the learned potential PET-MAD chose. Both its sides were relaxed in r²SCAN+rVV10 before its lowest atoms were held. For this record DFT relaxed all but the 40 held atoms of the slab's 135 (Zr₂₇F₁₀₈), in a periodic cell of 12.59 by 15.35 Å at 112° (1.80 nm²) that is 30 Å high.", "dft": "Plane-wave PAW DFT in our DFT code, with a cutoff of 570 eV (around which the plane waves fade out), the Γ point alone, Gaussian smearing of 0.02 eV and a dipole correction. Each gas is one molecule in a box, at the same cutoff. Structures were converged on r²SCAN+rVV10's own forces, to 0.03 eV/Å unless a doubt says otherwise, by our optimiser, in which a learned potential only chooses the next point. Each energy is then a single point with a search for lower electronic states, magnetic ones included. The values in HSE06-D3(BJ), rev-vdW-DF2, RPBE and ωB97M-V are such single points on r²SCAN+rVV10's structures, and not those methods' own minima or saddles. RPBE has no dispersion term, so can put a state that dispersion binds, as it does a large adsorbed molecule, far too high.", "search": "Each changed surface was searched with the potential PET-MAD-S 1.6, learned from r²SCAN without spin, with D3(BJ) added, in 144 to 528 relaxations from random starts, short hot dynamics, ligands placed anew and hops of anions. Only forms in which every ligand is whole and bonded to the reacting atom, and no other metal atom has moved by over 1.6 Å, were counted. Those counts include a deeper search, from new starts and with more moves of anions, for the surface with 2 H on its Zr atom and 2 F fewer and the surface without its Zr atom and 4 F. The vacancy was also searched without the limit on moves, which gained 0.1 eV at most. More starts were then made from these states' forms and their relatives' (with other ligands, or more or fewer, on this slab or a like one), and most were first relaxed and ranked with a second learned potential. Such a start led DFT to the given form of [the surface with 1 H on its Zr atom and 1 F fewer] and [the surface with 2 H on its Zr atom and 2 F fewer]. This record's counts and times leave out that ranking, and the starts that weren't kept. Molecules' shapes and spins were searched with the learned potential OrbMol-v2. DFT relaxed the lowest one or few of each, and its own lowest is given. A lower form may exist.", "crystal": "The bulk crystal is ZrF₄ in the space group C2/c, relaxed in r²SCAN+rVV10, with a 3×3×4 mesh of k-points."}, "known_errors": ["This sort missed our check against the temperatures at which chlorosilanes and TiCl₄ begin to etch fluoride powders, which tests only an order. Over 17 cases, the energy of an atom's whole removal from one flat face in r²SCAN+rVV10 put 28 of 38 like pairs (74%) in the measured order, where the mark was 75% and chance gives 50%. Those cases rest on seven slabs, and no other ligand or sort of surface was tested.", "A search with twice the effort and another seed led DFT to a form of one of the changed surfaces over 0.1 eV lower in 11 of 46 repeated cases (by up to 1.33 eV). Those repeats were made without any deeper search. On halides, slabs with 1.5 to 2.1 times the atoms changed 12 cases' energies by 0.076 eV on average (2.1% of their mean size), and by at most 0.22. VASP, on the same structures and where it found the same total moments, changed 26 cases' energies by 0.035 eV on average (1.3% of their mean size), and by at most 0.18. A finer k-mesh changed 24 cases' energies by 0.007 eV on average (0.2% of their mean size), and by at most 0.08.", "With two or more ligands on the atom, one search alone can miss a far lower form. ", "Molecules and crystals passed our check of the changes between like cases, against measured or tabulated enthalpies, which include the vibrations that these energies lack. r²SCAN+rVV10's mean errors, with their shares of the enthalpies' mean size, were 0.17 eV (5%) for 19 sublimations of halides, 0.10 eV (9%) for 13 gaseous dimers and adducts, 0.31 eV (33%) for 9 gas reactions that each exchange two to four F for Cl (half of it from InF₃ alone) and 0.33 eV (35%) for 4 reactions that form gaseous acetylacetonates. In the first two groups its values mostly lie above the enthalpies. On r²SCAN+rVV10's structures the four shares were 4, 8, 50 and 52% in HSE06-D3(BJ); 11, 10, 39 and 46% in rev-vdW-DF2; 43, 42, 41 and 53% in RPBE; 4, 5, 35 and 24% in ωB97M-V.", "Energies are electronic ones, extrapolated to no smearing, with no zero-point, thermal or entropy terms and no spin–orbit coupling. They hold for this slab and coverage, and the slab's size wasn't varied for this case.", "These are differences between minima. No barrier was calculated, nor any decomposition of the ligands, and each gas is the one written molecule, though some would condense or form larger ones."], "values": [{"quantity": "energy to take up the last ligand from its acid", "definition": "[the surface with 1 H on its Zr atom and 1 F fewer] + H₂ → [the surface with 2 H on its Zr atom and 2 F fewer] + HF", "eV": {"r²SCAN+rVV10": 1.89, "HSE06-D3(BJ)": 1.58, "rev-vdW-DF2": 1.73, "RPBE": 1.46, "ωB97M-V": 1.83}, "agreement": "The 4 methods with dispersion agree on the sign, and span 0.31 eV, or 16% of r²SCAN+rVV10's value. RPBE, without dispersion, has the same sign as r²SCAN+rVV10."}, {"quantity": "energy for the atom to leave with its ligands", "definition": "[the surface with 2 H on its Zr atom and 2 F fewer] → [the surface without its Zr atom and 4 F] + ZrH₂F₂", "eV": {"r²SCAN+rVV10": 3.17, "HSE06-D3(BJ)": 3.01, "rev-vdW-DF2": 2.66, "RPBE": 1.36, "ωB97M-V": 2.92}, "agreement": "The 4 methods with dispersion agree on the sign, and span 0.51 eV, or 16% of r²SCAN+rVV10's value. RPBE, without dispersion, has the same sign as r²SCAN+rVV10."}, {"quantity": "energy for the atom to leave as its plain halide", "definition": "[the starting surface] → [the surface without its Zr atom and 4 F] + ZrF₄", "eV": {"r²SCAN+rVV10": 2.75, "HSE06-D3(BJ)": 2.41, "rev-vdW-DF2": 2.02, "RPBE": 0.52, "ωB97M-V": 2.74}, "agreement": "The 4 methods with dispersion agree on the sign, and span 0.73 eV, or 27% of r²SCAN+rVV10's value. RPBE, without dispersion, has the same sign as r²SCAN+rVV10."}, {"quantity": "energy of the whole removal from this site", "definition": "[the starting surface] + 2 H₂ → [the surface without its Zr atom and 4 F] + ZrH₂F₂ + 2 HF", "eV": {"r²SCAN+rVV10": 7.37, "HSE06-D3(BJ)": 6.67, "rev-vdW-DF2": 6.57, "RPBE": 4.87, "ωB97M-V": 7.1}, "agreement": "The 4 methods with dispersion agree on the sign, and span 0.80 eV, or 11% of r²SCAN+rVV10's value. RPBE, without dispersion, has the same sign as r²SCAN+rVV10."}, {"quantity": "energy of the whole removal from the bulk crystal", "definition": "[one Zr atom's share of the bulk crystal] + 2 H₂ → ZrH₂F₂ + 2 HF", "eV": {"r²SCAN+rVV10": 7.22, "HSE06-D3(BJ)": 6.54, "rev-vdW-DF2": 6.44, "RPBE": 4.72, "ωB97M-V": 6.98}, "agreement": "The 4 methods with dispersion agree on the sign, and span 0.78 eV, or 11% of r²SCAN+rVV10's value. RPBE, without dispersion, has the same sign as r²SCAN+rVV10."}, {"quantity": "energy to take up the last ligand from another reagent", "definition": "[the surface with 1 H on its Zr atom and 1 F fewer] + SiH₄ → [the surface with 2 H on its Zr atom and 2 F fewer] + SiH₃F", "eV": {"r²SCAN+rVV10": 0.73, "HSE06-D3(BJ)": 0.59, "rev-vdW-DF2": 0.63, "ωB97M-V": 0.73}}, {"quantity": "energy of the whole removal from this site by that reagent", "definition": "[the starting surface] + 2 SiH₄ → [the surface without its Zr atom and 4 F] + ZrH₂F₂ + 2 SiH₃F", "eV": {"r²SCAN+rVV10": 5.06, "HSE06-D3(BJ)": 4.67, "rev-vdW-DF2": 4.37, "RPBE": 2.92, "ωB97M-V": 4.9}, "agreement": "The 4 methods with dispersion agree on the sign, and span 0.69 eV, or 14% of r²SCAN+rVV10's value. RPBE, without dispersion, has the same sign as r²SCAN+rVV10."}], "notes": ["In the search for the surface with 1 H on its Zr atom and 1 F fewer, the learned potential met a form 1.52 eV below the given one, in which a ligand broke up or bonded to another atom than a metal's, and which DFT didn't calculate. That potential is unreliable where electrons pass to such a metal: it put a hydride on ZrF₄ 2.2 eV lower with its H moved to an F, which in r²SCAN+rVV10 is 2.7 eV higher.", "With 1 H, 1 H lies under the surface, and no way there was calculated. So that state's energy isn't that of binding on top.", "With 1 H, the Zr atom has moved 3.0 Å from its site.", "In the search for the surface with 2 H on its Zr atom and 2 F fewer, the learned potential met a form 3.15 eV below the given one, in which a ligand broke up or bonded to another atom than a metal's, and which DFT didn't calculate. That potential is unreliable where electrons pass to such a metal: it put a hydride on ZrF₄ 2.2 eV lower with its H moved to an F, which in r²SCAN+rVV10 is 2.7 eV higher.", "With 2 H, a form with a ligand on a neighbouring atom may lie lower.", "With 2 H, 1 H lies under the surface, and no way there was calculated. So that state's energy isn't that of binding on top.", "With 2 H, the Zr atom has moved 3.1 Å from its site."], "states": {"about": "All of these are r²SCAN+rVV10's, unless a key names another method. An atom's number is its place in the cell, and a bonded neighbour is any atom within about 1.3 times the sum of the covalent radii. A slab's gap and edges are those of the whole thin slab at its k-points, surface states and underside included, so they aren't the material's own. Where a molecule has no bound empty level, its LUMO is a state of its box. The dipole is the whole cell's, and is positive where its positive end is on top. Numbers differ from state to state. Positions are those of the reacting atom, its ligands and their bonded neighbours, or of the atoms around a vacancy, with the vacuum along +z.", "each": [{"state": "the starting surface", "formula": "Zr₂₇F₁₀₈", "bonded_neighbours_Å": {"Zr17": "F112 1.88, F49 1.99, F70 2.06, F61 2.09, F73 2.10, F77 2.11"}, "bonds_that_tie_it_to_the_surface_Å": {"Zr17": [1.99, 2.06, 2.09, 2.1, 2.11]}, "bader_charges_e": {"Zr17": 2.89}, "gap_eV": {"r²SCAN+rVV10": 5.53, "HSE06-D3(BJ)": 7.02}, "band_edges_from_the_vacuum_eV": {"r²SCAN+rVV10": {"highest_filled": -10.1, "lowest_empty": -4.57}, "HSE06-D3(BJ)": {"highest_filled": -11.23, "lowest_empty": -4.21}}, "dipole_e_Å": 0.5, "positions_Å": "Zr17 1.14 2.70 14.74; F49 -0.49 1.56 14.67; F61 -0.09 4.36 14.44; F70 2.49 1.14 14.52; F73 2.74 4.02 14.41; F77 0.91 2.79 12.64; F112 1.22 2.90 16.60"}, {"state": "the surface with 1 H on its Zr atom and 1 F fewer", "formula": "Zr₂₇HF₁₀₇", "other_starts_relaxed_by_dft_lie_higher_by_eV": [0.07, 0.17, 0.19, 0.19], "bonded_neighbours_Å": {"Zr17": "F111 1.88, F59 2.04, F60 2.07, F72 2.11, F73 2.19, F46 2.26, F109 2.28, H135 2.23"}, "bonds_that_tie_it_to_the_surface_Å": {"Zr17": [2.04, 2.07, 2.11, 2.19, 2.26, 2.28]}, "ligands'_bonds_to_metal_atoms_Å": ["H: H135–Zr10 1.92, H135–Zr17 2.23"], "rise_from_its_starting_place_Å": -0.02, "bader_charges_e": {"Zr17": 2.81, "H135": -0.53}, "gap_eV": {"r²SCAN+rVV10": 5.03, "HSE06-D3(BJ)": 6.13}, "dipole_e_Å": 0.68}, {"state": "the surface with 2 H on its Zr atom and 2 F fewer", "formula": "Zr₂₇H₂F₁₀₆", "other_starts_relaxed_by_dft_lie_higher_by_eV": [0.3, 0.3, 0.41, 0.58, 0.67], "bonded_neighbours_Å": {"Zr17": "F110 1.88, F59 2.07, F71 2.11, F72 2.17, F46 2.26, F108 2.27, H135 1.94, H134 2.18"}, "bonds_that_tie_it_to_the_surface_Å": {"Zr17": [2.07, 2.11, 2.17, 2.26, 2.27]}, "ligands'_bonds_to_metal_atoms_Å": ["H: H134–Zr10 1.95, H134–Zr15 2.33, H134–Zr17 2.18", "H: H135–Zr15 2.02, H135–Zr17 1.94"], "rise_from_its_starting_place_Å": -0.04, "bader_charges_e": {"Zr17": 2.7, "H134": -0.52, "H135": -0.5, "sum over the ligands": -1.02}, "gap_eV": {"r²SCAN+rVV10": 4.53, "HSE06-D3(BJ)": 5.52}, "band_edges_from_the_vacuum_eV": {"r²SCAN+rVV10": {"highest_filled": -9.0, "lowest_empty": -4.47}, "HSE06-D3(BJ)": {"highest_filled": -9.67, "lowest_empty": -4.15}}, "dipole_e_Å": 0.69, "positions_Å": "Zr10 4.18 5.76 13.93; Zr15 1.17 8.28 12.47; Zr17 1.09 5.78 14.70; F46 -1.10 6.29 14.73; F59 -0.10 4.22 14.05; F71 2.64 4.38 14.32; F72 0.36 6.33 12.73; F108 3.13 6.32 15.55; F110 0.74 5.66 16.54; H134 2.54 6.58 13.28; H135 1.21 7.70 14.41"}, {"state": "H₂", "formula": "H₂", "bonded_neighbours_Å": {"H1": "H2 0.74"}, "bader_charges_e": {"H1": 0.0, "H2": 0.0}}, {"state": "HF", "formula": "HF", "bonded_neighbours_Å": {"H1": "F2 0.92"}, "bader_charges_e": {"H1": 0.72, "F2": -0.72}}, {"state": "the surface without its Zr atom and 4 F", "formula": "Zr₂₆F₁₀₄", "other_starts_relaxed_by_dft_lie_higher_by_eV": [0.15, 0.15, 0.18, 0.33], "bonded_neighbours_Å": {"F58": "Zr11 1.89", "F73": "Zr9 2.07, Zr12 2.27", "F67": "Zr14 1.88", "F107": "Zr10 1.88", "Zr11": "F58 1.89, F71 2.02, F105 2.02, F70 2.05, F44 2.08, F59 2.09", "Zr10": "F107 1.88, F55 2.07, F75 2.08, F56 2.09, F57 2.11, F52 2.13, F110 2.28", "Zr5": "F113 1.87, F95 1.99, F102 2.05, F40 2.07, F38 2.07, F94 2.14", "Zr12": "8 F at 2.07 to 2.27"}, "gap_eV": {"r²SCAN+rVV10": 5.57, "HSE06-D3(BJ)": 7.06}, "dipole_e_Å": 0.59, "positions_Å": "Zr5 -2.68 0.66 13.76; Zr10 4.08 5.87 13.94; Zr11 -1.80 5.21 13.11; Zr12 3.36 3.15 10.77; F58 -1.34 3.99 14.48; F67 3.82 1.12 14.95; F73 1.38 3.25 11.87; F107 3.25 5.22 15.50"}, {"state": "ZrH₂F₂", "formula": "ZrH₂F₂", "bonded_neighbours_Å": {"Zr1": "H3 1.85, H2 1.85, F4 1.88, F5 1.88"}, "bader_charges_e": {"Zr1": 2.45, "H2": -0.55, "H3": -0.55, "F4": -0.68, "F5": -0.68}, "homo_lumo_gap_eV": {"r²SCAN+rVV10": 4.57, "HSE06-D3(BJ)": 5.55}, "positions_Å": "Zr1 8.16 8.30 7.95; H2 7.65 6.66 7.26; H3 6.69 9.26 8.56; F4 9.31 8.00 9.42; F5 8.98 9.30 6.58"}, {"state": "ZrF₄", "formula": "ZrF₄", "bonded_neighbours_Å": {"Zr1": "F5 1.90, F3 1.90, F2 1.90, F4 1.90"}, "bader_charges_e": {"Zr1": 2.75, "F5": -0.69}}, {"state": "SiH₄", "formula": "SiH₄", "bonded_neighbours_Å": {"Si1": "H2 1.48, H4 1.48, H3 1.48, H5 1.48"}, "bader_charges_e": {"Si1": 2.77, "H5": -0.69}}, {"state": "SiH₃F", "formula": "SiH₃F", "bonded_neighbours_Å": {"Si1": "H3 1.48, H2 1.48, H4 1.48, F5 1.60"}, "bader_charges_e": {"Si1": 2.96, "H4": -0.7, "F5": -0.87}}]}, "run_times": ["r²SCAN+rVV10 relaxation in our DFT code, with the learned potential PET-MAD choosing the steps, 22 runs (130 to 135 atoms): 48 to 230 s each on 16 vCPUs (AMD EPYC, AMD EPYC 9755, Intel Xeon).", "r²SCAN+rVV10 single point in our DFT code, with a search for lower electronic states, 22 runs (130 to 135 atoms): 89 to 478 s each on 16 vCPUs (AMD EPYC, AMD EPYC 9755, Intel Xeon, Intel Xeon 6975P-C, Intel Xeon Platinum 8259CL).", "search for low forms with the learned potential PET-MAD and D3(BJ), 7 runs (130 to 135 atoms): 1,748 to 4,917 s each on 16 vCPUs (AMD EPYC, Intel Xeon).", "search for low forms with the learned potential PET-MAD and D3(BJ) (135 atoms): 2,997 s on 32 vCPUs (AMD EPYC).", "rev-vdW-DF2 single point in our DFT code, with a search for lower electronic states, 5 runs (130 to 135 atoms): 48 to 174 s each on 16 vCPUs (AMD EPYC, AMD EPYC 9755, Intel Xeon 6975P-C).", "RPBE single point in our DFT code, with a search for lower electronic states, 5 runs (130 to 135 atoms): 39 to 121 s each on 16 vCPUs (AMD EPYC, AMD EPYC 9755).", "HSE06-D3(BJ) single point in our DFT code, with a search for lower electronic states, 3 runs (130 to 135 atoms): 20 to 23 s each on one H200.", "ωB97M-V single point in our DFT code, with a search for lower electronic states, 3 runs (135 atoms): 58 to 68 s each on one H100.", "HSE06-D3(BJ) single point in our DFT code, with a search for lower electronic states, 2 runs (135 atoms): 20 s each on one H100.", "search for a molecule's low forms with the learned potential OrbMol-v2, 6 runs (2 to 5 atoms): 13 to 17 s each on 8 vCPUs (AMD EPYC, Intel Xeon).", "r²SCAN+rVV10 relaxation of a molecule in our DFT code, with the learned potential OrbMol-v2 choosing the steps, 6 runs (2 to 5 atoms): 10 to 37 s each on 16 vCPUs (AMD EPYC, Intel Xeon).", "r²SCAN+rVV10 single point of a molecule in our DFT code, with a search for lower electronic states, 6 runs (2 to 5 atoms): 32 to 107 s each on 8 vCPUs (AMD EPYC, Intel Xeon).", "rev-vdW-DF2 single point of a molecule in our DFT code, with a search for lower electronic states, 6 runs (2 to 5 atoms): 16 to 57 s each on 8 vCPUs (AMD EPYC, Intel Xeon).", "RPBE single point of a molecule in our DFT code, with a search for lower electronic states, 6 runs (2 to 5 atoms): 8 to 31 s each on 8 vCPUs (AMD EPYC, Intel Xeon).", "HSE06-D3(BJ) single point of a molecule in our DFT code, with a search for lower electronic states, 5 runs (2 to 5 atoms): 19 to 72 s each on 8 vCPUs (AMD EPYC, Intel Xeon).", "ωB97M-V single point of a molecule in our DFT code, with a search for lower electronic states, 4 runs (2 to 5 atoms): 66 to 215 s each on 8 vCPUs (AMD EPYC).", "ωB97M-V single point in our DFT code, with a search for lower electronic states, 2 runs (130 atoms): 57 to 63 s each on one H200.", "a run of our DFT code that needed more memory (5 atoms): 154 s on 8 vCPUs (Intel Xeon).", "ωB97M-V single point of a molecule in our DFT code, with a search for lower electronic states (5 atoms): 103 s on 16 vCPUs (Intel Xeon).", "HSE06-D3(BJ) single point of a molecule in our DFT code, with a search for lower electronic states (5 atoms): 12 s on one H200.", "ωB97M-V single point of a molecule in our DFT code, with a search for lower electronic states (5 atoms): 14 s on one H200.", "r²SCAN+rVV10 single point of the bulk crystal in our DFT code, with a search for lower electronic states (30 atoms): 18 s on 16 vCPUs (AMD EPYC).", "rev-vdW-DF2 single point of the bulk crystal in our DFT code, with a search for lower electronic states (30 atoms): 11 s on 16 vCPUs (AMD EPYC).", "RPBE single point of the bulk crystal in our DFT code, with a search for lower electronic states (30 atoms): 10 s on 16 vCPUs (AMD EPYC).", "HSE06-D3(BJ) single point of the bulk crystal in our DFT code, with a search for lower electronic states (30 atoms): 23 s on one H200.", "ωB97M-V single point of the bulk crystal in our DFT code, with a search for lower electronic states (30 atoms): 36 s on one H200."]}